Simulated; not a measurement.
{"formula": "LiYPd2P2", "space_group": "P-3m1", "property": "optical response and colour of a metal", "method": {"name": "r²SCAN", "program": "dft", "known_error": "In our tests on 21 metals, its reflectance near 633 nm missed the measured one by 4 percentage points in the median, but by 19 to 28 in copper, TiN and AuAl₂, and in an earlier test by 38 in VN."}, "notes": ["The spectrum is that of independent particles, without local fields or spin–orbit coupling. The free electrons' damping isn't calculated, but taken as 0.1 eV. The transitions between bands are smeared by 0.1 eV, and their lifetimes, which would smooth peaks and dips, are left out.", "A reflectance is a flat surface's at normal incidence, and the colour is that of its mirror reflection in daylight. They and ε are means over polarisations. The film is free-standing and has that mean ε, and the sunlight is AM1.5G. The sphere is far smaller than the wavelength, and a value for a range is a mean over photon energy. The dip is the lowest clear local minimum from 390 to 750 nm, and its place is only rough.", "The lowest plasmon is taken as the first energy at which ε₁ rises through zero with an ε₂ under 2, or under 5 if that zero is sharp. The strongest peak of energy loss can lie far higher. Over 8 eV ε₁ often grazes zero, so the plasmon can be many eV wide, and another zero could have counted. Its energy hasn't been tested against measurement."], "structure": {"cell": {"a": 4.117, "c": 6.512}, "sites": [["Li", "1a", 0, 0, 0], ["Y", "1b", 0, 0, 0.5], ["Pd", "2d", "1/3", "2/3", 0.1754], ["P", "2d", "1/3", "2/3", 0.7681]], "relaxed_in": "r²SCAN", "starting_structure": "a calculated one, made by putting other elements into a structure from the Materials Project or the Crystallography Open Database and relaxing it with the learned potential PET-OMat"}, "values": {"unscreened_plasma_energy_of_free_electrons_eV": 5.4, "least_unscreened_plasma_energy_over_polarisations_eV": 5.01, "polarisation_of_plasmon_and_onset": "across c", "lowest_plasmon_eV": 17.31, "interband_onset_eV": null, "reflectance_percent": {"450 nm": 27, "550 nm": 25, "633 nm": 40, "650 nm": 45}, "permittivity_at_633_nm": {"ε1": -1.5, "ε2": 4.9}, "dip_in_reflectance": {"wavelength_nm": 550, "reflectance_percent": 25}, "interband_ε2": {"0.5 eV": 32, "0.75 eV": 21, "1 eV": 15, "1.25 eV": 9.5, "1.5 eV": 7.7, "2 eV": 4.5, "3 eV": 6.6, "5 eV": 8.0}, "plasmonic_quality_−ε1/ε2_at_633_nm": 0.31, "colour_CIELAB": {"L*": 60, "a*": 10, "b*": 1, "C*": 10}, "sunlight_absorbed_by_an_opaque_piece_percent": 45, "daylight_through_a_10_nm_film_percent": 60, "width_of_hyperbolic_range_eV": 0.0, "absorption_of_a_small_sphere_in_water_um2_per_um3": {"400 to 700 nm": 24, "700 to 1350 nm": 11}, "mean_interband_ε2_from_800_to_2500_nm": 16}, "ground_state": {"method": "r²SCAN", "program": "dft", "energy_above_hull_meV_per_atom": 33, "magnetic_order": "none"}, "notes_on_the_results": {"notes": ["The free electrons' plasma energy is 5.40 eV (5.6 across c and 5.0 along c). The plasmon is given for light polarised across c, where the crystal conducts best. That polarisation's ε₁ first rises through zero at 2.08 eV, but with an ε₂ of 5.8 that is too damped to count as a plasmon. The lowest zero that is sharp, or has little loss, is the plasmon at 17.31 eV. By axis, the lowest plasmons are: none under 8 eV (a zero at 2.08 eV is too damped) across c and 2.07 eV along c.", "Up to 8 eV, the mean ε₂ of the transitions between bands has local peaks of 9.0 at 4.0 eV and 7.6 at 7.0 eV. For light polarised across c, the ε₂ of the transitions between bands is already over 1 at 0.3 eV, the lowest energy that is looked at, so no onset is given. A clear window, in which it stays under 1 just above the plasmon, is looked for only where the plasmon lies under 5 eV.", "At 633 nm, depending on the polarisation, it reflects 39% across c and 43% along c, a contrast of 5 points by the unrounded values.", "Between 0.5 and 5 eV, a small sphere of it in water absorbs with its most prominent peak at 1.91 eV, where its cross-section for each volume is 41 μm² per μm³ and ε is −2.9 + 3.5i for the polarisation that absorbs most. By 5 eV that cross-section has risen further, to 51. The sphere's plasmon needs ε₁ near −3.5 and a small ε₂.", "From 7.06 eV to 7.83 eV, ε₁ is negative for one polarisation and positive for another, and that is the widest of several such stretches. But to count as hyperbolic it has to be larger in size than ε₂ in both, and no such range is 0.05 eV wide. Within that stretch it comes nearest at 7.13 eV, where ε is −0.74 + 7.7i across c and 0.52 + 5.6i along c."]}, "run_times": {"this_property": ["r²SCAN single point with independent-particle optics (6 atoms, 756 k-points, 76 bands, k·p interpolation between the k-points): 45 s on 4 vCPUs (Intel Xeon)."]}}